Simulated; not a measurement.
{"layers_of": "CHC", "formula": "C2H", "series": "Only the coverage changes.", "face": "Rh(100)", "about": "Part of a network of reactions for the thermal atomic layer deposition of Rh on itself. The slab was cut from the crystal at rev-vdW-DF2's lattice (a = 3.811 Å), and is 7.6 Å thick, with its lowest 60% of atoms held. In rev-vdW-DF2 its surface energy is 14% above that of the lowest face that was tried, (111). In rev-vdW-DF2's tests of this slab with Cl, CO and an adatom, a finer k-mesh than the energies' moved an energy of adsorption by up to 0.01 eV (0.6%), a wider cell (where the site was the same) by 0.007 eV (0.4%), and more held layers by 0.02 eV (1.1%), where the percentages are of those energies' mean size.", "method": "Plane-wave PAW DFT in our DFT code. rev-vdW-DF2 made the structures and vibrations, from starts that learned potentials proposed, and r²SCAN+rVV10, optB88-vdW and RPBE are single points on those structures. optB88-vdW is close kin to rev-vdW-DF2, so their agreement shows little. RPBE has no dispersion, so it binds large fragments too weakly, to the slab and to each other. A star marks what is adsorbed. Energies are electronic, with no zero-point energy unless they say so. PET-MAD ran with D3 dispersion. The slab is Rh80, with its lowest 48 atoms held, in a cell of 1.16 nm² by 25 Å, with a dipole correction. Its k-mesh is 2×2 shifted for structures and 3×3 for energies, which are extrapolated from a Gaussian smearing of 0.2 eV. Each energy had a search for lower electronic states. rev-vdW-DF2's also tested for a magnet, and the other methods have spin only where it found one. Each layer is the lowest that was found with every copy whole and touching the slab, and with no atom of the slab over about 1.8 Å from its site. It has to repeat with the cell, so an order that doesn't fit is missed. Copies may not come within bonding distance, of about 1.25 single bonds, except by metal, Si or B atoms, or as bare P. Nothing here tests a layer against breaking up, or against a compound of the film.", "known_errors": ["Against 9 binding energies of H, O and small molecules on Ru, Rh and Ir, derived from measurements, the mean absolute error was 0.33 eV (29% of the mean size) in rev-vdW-DF2, 0.49 (43%) in r²SCAN+rVV10, 0.33 (29%) in optB88-vdW and 0.29 (25%) in RPBE. In rev-vdW-DF2, all of them were too strong. RPBE's error is mostly that of NH₃ and two alkanes, which it binds too weakly or not at all. In rev-vdW-DF2, 7 differences between them of over 0.2 eV (0.61 on average) were 25% off, and 100% had the right sign. So rev-vdW-DF2 missed our pass mark (0.2 eV and 25%, with differences under 50% off and 85% right in sign). Trends between faces are barely tested. No measured case had a halogen, a precursor or a large ligand, or was on Mo or a compound.", "Against the 7 densest layers seen in vacuum on Ru and Rh, the mean absolute error was 0.10 of a layer (17% of the mean size) in rev-vdW-DF2, 0.14 (23%) in r²SCAN+rVV10, 0.10 (17%) in optB88-vdW and 0.08 (14%) in RPBE. Ours end where one more molecule binds by under 30 kT, partly at assumed temperatures, and Cl's and Br's were 56% and 31% too dense in rev-vdW-DF2, though slow sticking may limit the measured ones. Against 2 measured falls of binding with coverage on Ru, the mean absolute error was 0.18 eV (41% of the mean size) in rev-vdW-DF2, 0.15 (34%) in r²SCAN+rVV10, 0.18 (40%) in optB88-vdW and 0.07 (16%) in RPBE. So rev-vdW-DF2 met our pass mark (20% in the layers, and 0.2 eV and 50% in the falls). No measured case was of a large ligand, or on Mo or a compound.", "For 42 random fragments and faces, a search twice as long from another seed differed by 0.010 eV a copy on average over 216 counts (4% of their mean change with coverage), and 0.24 at worst, where no atom of the slab had moved by over 0.8 Å. Where one had, it was 0.037 eV a copy on average over 69 counts (11% of their mean change with coverage), and 0.23 at worst.", "In 54 random cases with no spin in the narrower cells, VASP's r²SCAN+rVV10 gave the changes in a copy's mean energy with coverage within 0.011 eV of this program's on average (2.4% of their mean size), and 0.05 eV at worst."], "search": "At each count the learned potential PET-MAD began 48 to 96 relaxations, of ordered and random arrangements and of changes to the lowest. Another learned potential also ranked the lowest, with short anneals. DFT relaxed up to 4 of each count, and a lower one may exist.", "reaction": "2 CH4(g) → CHC* + 3.5 H2(g)", "how_to_read": "A further copy's energy is the mean for those added since the row before. Structures have z from the clean slab's highest atom. Distances between copies leave out H. Only the last listed copy vibrates, with everything else still, and it needn't be a typical one.", "clean_face_in_rev-vdW-DF2": {"sides_Å": [[10.78, 0.0], [0.0, 10.78]], "repeats_of_its_smallest_cell": 16, "work_function_eV": 5.37, "highest_atoms_Å": "Rh 1.35 1.35 -1.82; Rh 1.35 4.04 -1.82; Rh 1.35 6.74 -1.82; Rh 1.35 9.43 -1.82; Rh 4.04 1.35 -1.82; Rh 4.04 4.04 -1.82; Rh 4.04 6.74 -1.82; Rh 4.04 9.43 -1.82; Rh 6.74 1.35 -1.82; Rh 6.74 4.04 -1.82; Rh 6.74 6.74 -1.82; Rh 6.74 9.43 -1.82; Rh 9.43 1.35 -1.82; Rh 9.43 4.04 -1.82; Rh 9.43 6.74 -1.82; Rh 9.43 9.43 -1.82; Rh 0.00 0.00 0.00; Rh 0.00 2.70 0.00; Rh 0.00 5.39 0.00; Rh 0.00 8.09 0.00; Rh 2.70 0.00 0.00; Rh 2.70 2.70 0.00; Rh 2.70 5.39 0.00; Rh 2.70 8.09 0.00; Rh 5.39 0.00 0.00; Rh 5.39 2.70 0.00; Rh 5.39 5.39 0.00; Rh 5.39 8.09 0.00; Rh 8.09 0.00 0.00; Rh 8.09 2.69 0.00; Rh 8.08 5.39 0.00; Rh 8.09 8.09 0.00"}, "layers": [{"copies": 1, "per_nm²": 0.9, "each_further_copy_eV": {"rev-vdW-DF2": 1.78, "r²SCAN+rVV10": 1.89, "optB88-vdW": 1.88, "RPBE": 2.51, "range": "0.73 eV, 36% of their mean size (0.11 eV without RPBE)", "signs": "agree"}, "in_rev-vdW-DF2": {"copies_by_their_bonds": {"C to 2 Rh; C to 4 Rh": 1}, "bonds_to_the_slab_Å": {"C–Rh": "2.00 to 2.32"}, "mean_bader_charge_e": -0.45, "work_function_eV": 5.18, "largest_move_of_a_slab_atom_Å": 0.1, "the_last_copy's_wavenumbers_cm-1": "198 291 374 380 450 655 843 1297 3107", "structure_Å": "C 9.67 9.43 1.03; C 8.43 9.43 1.62; H 8.04 9.43 2.63"}}, {"copies": 4, "per_nm²": 3.4, "each_further_copy_eV": {"rev-vdW-DF2": 1.82, "r²SCAN+rVV10": 1.94, "optB88-vdW": 1.93, "RPBE": 2.58, "range": "0.76 eV, 37% of their mean size (0.12 eV without RPBE)", "signs": "agree"}, "mean_of_all_copies_eV": {"rev-vdW-DF2": 1.81, "r²SCAN+rVV10": 1.92, "optB88-vdW": 1.92, "RPBE": 2.56}, "in_rev-vdW-DF2": {"copies_by_their_bonds": {"C to 2 Rh; C to 4 Rh": 4}, "bonds_to_the_slab_Å": {"C–Rh": "2.01 to 2.30"}, "to_the_nearest_other_copy_Å": "4.99", "mean_bader_charge_e": -0.46, "work_function_eV": 4.64, "largest_move_of_a_slab_atom_Å": 0.09, "the_last_copy's_wavenumbers_cm-1": "213 286 374 375 450 652 836 1306 3109", "structure_Å": "C 9.64 9.43 1.03; C 8.40 9.43 1.62; H 8.00 9.43 2.63; C 4.25 6.74 1.03; C 3.01 6.74 1.62; H 2.61 6.74 2.63; C 9.64 4.04 1.03; C 8.40 4.04 1.62; H 8.00 4.04 2.63; C 4.25 1.35 1.03; C 3.01 1.35 1.62; H 2.61 1.35 2.63"}}, {"copies": 6, "per_nm²": 5.2, "each_further_copy_eV": {"rev-vdW-DF2": 2.02, "r²SCAN+rVV10": 2.19, "optB88-vdW": 2.14, "RPBE": 2.8, "range": "0.78 eV, 34% of their mean size (0.17 eV without RPBE)", "signs": "agree"}, "mean_of_all_copies_eV": {"rev-vdW-DF2": 1.88, "r²SCAN+rVV10": 2.01, "optB88-vdW": 1.99, "RPBE": 2.64}, "in_rev-vdW-DF2": {"copies_by_their_bonds": {"C to 2 Rh; C to 4 Rh": 6}, "bonds_to_the_slab_Å": {"C–Rh": "1.99 to 2.30"}, "to_the_nearest_other_copy_Å": "3.19 to 3.20", "mean_bader_charge_e": -0.47, "work_function_eV": 4.23, "largest_move_of_a_slab_atom_Å": 0.18, "the_last_copy's_wavenumbers_cm-1": "231 307 375 405 466 676 844 1314 3115", "structure_Å": "C 9.41 6.90 1.08; C 9.42 5.69 1.71; H 9.42 5.31 2.73; C 4.02 6.90 1.08; C 4.02 5.69 1.71; H 4.03 5.31 2.73; C 1.34 4.09 1.05; C 1.35 2.86 1.64; H 1.35 2.41 2.63; C 6.73 4.09 1.05; C 6.74 2.86 1.64; H 6.74 2.41 2.63; C 1.57 9.50 1.07; C 0.33 9.53 1.66; H -0.08 9.53 2.67; C 6.96 9.50 1.07; C 5.72 9.53 1.66; H 5.31 9.53 2.67"}}, {"copies": 8, "per_nm²": 6.9, "each_further_copy_eV": {"rev-vdW-DF2": 2.13, "r²SCAN+rVV10": 2.31, "optB88-vdW": 2.26, "RPBE": 2.96, "range": "0.83 eV, 34% of their mean size (0.18 eV without RPBE)", "signs": "agree"}, "mean_of_all_copies_eV": {"rev-vdW-DF2": 1.94, "r²SCAN+rVV10": 2.09, "optB88-vdW": 2.06, "RPBE": 2.72}, "in_rev-vdW-DF2": {"copies_by_their_bonds": {"C to 2 Rh; C to 4 Rh": 8}, "bonds_to_the_slab_Å": {"C–Rh": "2.03 to 2.23"}, "to_the_nearest_other_copy_Å": "3.14", "mean_bader_charge_e": -0.47, "work_function_eV": 3.81, "largest_move_of_a_slab_atom_Å": 0.16, "the_last_copy's_wavenumbers_cm-1": "288 351 397 432 481 698 834 1350 3119", "structure_Å": "C 4.15 6.74 1.10; C 2.94 6.74 1.71; H 2.52 6.74 2.72; C 1.46 4.04 1.10; C 0.24 4.04 1.71; H -0.17 4.04 2.72; C 6.85 9.43 1.09; C 5.63 9.43 1.71; H 5.22 9.43 2.72; C 6.85 4.04 1.10; C 5.63 4.04 1.71; H 5.22 4.04 2.72; C 9.54 6.74 1.10; C 8.33 6.74 1.71; H 7.91 6.74 2.72; C 9.54 1.35 1.09; C 8.33 1.35 1.71; H 7.91 1.35 2.72; C 4.15 1.35 1.09; C 2.94 1.35 1.71; H 2.52 1.35 2.72; C 1.46 9.43 1.10; C 0.24 9.43 1.71; H -0.17 9.43 2.72"}}, {"copies": 9, "per_nm²": 7.7, "each_further_copy_eV": {"rev-vdW-DF2": 4.63, "r²SCAN+rVV10": 4.92, "optB88-vdW": 4.74, "RPBE": 5.63, "range": "1.00 eV, 20% of their mean size (0.29 eV without RPBE)", "signs": "agree"}, "mean_of_all_copies_eV": {"rev-vdW-DF2": 2.24, "r²SCAN+rVV10": 2.4, "optB88-vdW": 2.36, "RPBE": 3.04}, "in_rev-vdW-DF2": {"copies_by_their_bonds": {"C to 2 Rh; C to 4 Rh": 9}, "bonds_to_the_slab_Å": {"C–Rh": "1.94 to 2.46"}, "to_the_nearest_other_copy_Å": "2.66 to 3.04", "mean_bader_charge_e": -0.44, "work_function_eV": 3.58, "largest_move_of_a_slab_atom_Å": 0.4, "the_last_copy's_wavenumbers_cm-1": "341 377 381 464 490 667 822 1387 3121", "structure_Å": "C 9.67 6.64 1.13; C 8.45 6.63 1.74; H 8.06 6.59 2.76; C 3.99 9.43 1.04; C 2.83 9.43 1.76; H 2.51 9.44 2.80; C 6.60 9.01 1.31; C 6.58 10.30 1.79; H 6.53 10.67 2.82; C 4.17 6.61 1.14; C 2.92 6.62 1.71; H 2.50 6.54 2.71; C 4.16 1.47 1.13; C 2.92 1.47 1.71; H 2.50 1.55 2.71; C 1.52 4.05 1.08; C 0.30 4.05 1.70; H -0.11 4.04 2.70; C 6.90 4.05 1.10; C 5.70 4.04 1.73; H 5.29 4.05 2.74; C 9.71 1.47 1.13; C 8.51 1.52 1.76; H 8.16 1.62 2.79; C 9.32 9.45 1.07; C 10.49 9.44 1.75; H 10.85 9.44 2.77"}}, {"copies": 10, "per_nm²": 8.6, "each_further_copy_eV": {"rev-vdW-DF2": 4.91, "r²SCAN+rVV10": 5.24, "optB88-vdW": 5.13, "RPBE": 6.1, "range": "1.19 eV, 22% of their mean size (0.33 eV without RPBE)", "signs": "agree"}, "mean_of_all_copies_eV": {"rev-vdW-DF2": 2.51, "r²SCAN+rVV10": 2.68, "optB88-vdW": 2.64, "RPBE": 3.35}, "in_rev-vdW-DF2": {"copies_by_their_bonds": {"C to 2 Rh; C to 4 Rh": 10}, "bonds_to_the_slab_Å": {"C–Rh": "1.96 to 2.47"}, "to_the_nearest_other_copy_Å": "2.69 to 2.70", "mean_bader_charge_e": -0.42, "work_function_eV": 3.51, "largest_move_of_a_slab_atom_Å": 0.26, "the_last_copy's_wavenumbers_cm-1": "232 439 440 489 556 730 916 1260 3082", "structure_Å": "C 1.34 9.23 1.18; C 1.34 10.50 1.70; H 1.34 10.91 2.71; C 1.34 4.25 1.18; C 1.34 2.97 1.69; H 1.34 2.56 2.71; C 6.73 9.23 1.18; C 6.73 10.50 1.70; H 6.73 10.91 2.71; C 6.73 4.25 1.18; C 6.73 2.97 1.69; H 6.73 2.56 2.70; C 9.84 6.74 1.33; C 8.52 6.74 1.76; H 8.08 6.74 2.75; C 9.42 9.39 1.03; C 9.42 10.58 1.69; H 9.42 10.92 2.72; C 9.42 4.09 1.03; C 9.42 2.89 1.69; H 9.42 2.55 2.72; C 4.03 9.39 1.03; C 4.03 10.58 1.69; H 4.03 10.93 2.72; C 4.03 4.09 1.03; C 4.03 2.89 1.69; H 4.03 2.55 2.72; C 4.45 6.74 1.33; C 3.13 6.74 1.76; H 2.69 6.74 2.75"}}, {"copies": 12, "per_nm²": 10.3, "each_further_copy_eV": {"rev-vdW-DF2": 5.48, "r²SCAN+rVV10": 5.91, "optB88-vdW": 5.27, "RPBE": 6.07, "range": "0.80 eV, 14% of their mean size (0.64 eV without RPBE)", "signs": "agree"}, "mean_of_all_copies_eV": {"rev-vdW-DF2": 3.0, "r²SCAN+rVV10": 3.22, "optB88-vdW": 3.07, "RPBE": 3.8}, "in_rev-vdW-DF2": {"copies_by_their_bonds": {"C to 2 Rh; C to 4 Rh": 8, "C to 2 Rh": 4}, "bonds_to_the_slab_Å": {"C–Rh": "2.02 to 2.17"}, "to_the_nearest_other_copy_Å": "2.50 to 2.98", "mean_bader_charge_e": -0.37, "work_function_eV": 3.64, "largest_move_of_a_slab_atom_Å": 0.22, "the_last_copy_is_bonded": "C to 2 Rh", "the_last_copy's_wavenumbers_cm-1": "127 172 206 325 385 493 522 1831 3341", "structure_Å": "C 9.43 6.64 1.05; C 9.43 7.80 1.72; H 9.43 8.26 2.70; C 6.74 1.25 1.05; C 6.74 2.41 1.72; H 6.74 2.87 2.70; C 4.04 6.64 1.05; C 4.04 7.80 1.72; H 4.04 8.26 2.70; C 1.35 1.25 1.05; C 1.35 2.41 1.72; H 1.35 2.87 2.70; C 4.04 4.14 1.05; C 4.04 2.98 1.72; H 4.04 2.52 2.70; C 1.35 9.53 1.05; C 1.35 8.37 1.72; H 1.35 7.91 2.70; C 9.43 4.14 1.05; C 9.43 2.98 1.72; H 9.43 2.52 2.71; C 6.74 9.53 1.05; C 6.74 8.37 1.72; H 6.74 7.91 2.70; C 4.04 10.78 1.84; C 4.04 10.78 3.08; H 4.03 10.78 4.15; C 1.35 5.39 1.84; C 1.34 5.39 3.08; H 1.34 5.39 4.15; C 9.43 10.78 1.84; C 9.43 10.78 3.08; H 9.42 10.78 4.15; C 6.74 5.39 1.84; C 6.73 5.39 3.08; H 6.73 5.39 4.15"}}, {"copies": 13, "per_nm²": 11.2, "each_further_copy_eV": {"rev-vdW-DF2": 6.38, "r²SCAN+rVV10": 6.78, "optB88-vdW": 6.34, "RPBE": 7.22, "range": "0.88 eV, 13% of their mean size (0.44 eV without RPBE)", "signs": "agree"}, "mean_of_all_copies_eV": {"rev-vdW-DF2": 3.26, "r²SCAN+rVV10": 3.5, "optB88-vdW": 3.33, "RPBE": 4.06}, "in_rev-vdW-DF2": {"copies_by_their_bonds": {"C to 2 Rh; C to 4 Rh": 8, "C to 1 Rh": 2, "C to 2 Rh": 2, "C to 1 Rh; C to 3 Rh": 1}, "bonds_to_the_slab_Å": {"C–Rh": "1.94 to 2.35"}, "to_the_nearest_other_copy_Å": "2.36 to 2.70", "mean_bader_charge_e": -0.34, "work_function_eV": 3.73, "largest_move_of_a_slab_atom_Å": 0.46, "the_last_copy_is_bonded": "C to 2 Rh; C to 4 Rh", "the_last_copy's_wavenumbers_cm-1": "310 434 442 513 556 773 806 1430 3165", "structure_Å": "C 4.13 3.73 1.14; C 4.24 4.93 1.78; H 4.35 5.30 2.79; C 9.16 1.46 1.08; C 10.30 1.52 1.79; H 10.68 1.54 2.80; C 5.58 8.32 2.40; C 5.70 8.46 3.61; H 5.76 8.58 4.67; C 1.38 9.17 1.04; C 1.35 10.35 1.71; H 1.45 10.69 2.74; C 6.77 3.97 0.98; C 7.95 3.99 1.63; H 8.35 3.89 2.64; C 10.59 6.77 1.80; C 10.50 6.87 3.03; H 10.52 7.01 4.09; C 9.50 9.40 1.07; C 8.35 9.44 1.77; H 7.91 9.36 2.76; C 2.56 2.24 2.38; C 2.53 2.17 3.60; H 2.50 2.08 4.67; C 2.70 6.92 1.87; C 2.72 7.11 3.10; H 2.72 7.28 4.15; C 6.47 0.90 1.45; C 6.01 1.74 2.29; H 5.85 2.20 3.26; C 1.42 4.16 1.06; C 0.24 4.14 1.72; H -0.12 4.16 2.75; C 4.00 9.34 0.97; C 3.96 10.54 1.60; H 4.04 10.96 2.60; C 6.62 6.66 1.06; C 7.82 6.70 1.69; H 8.21 6.74 2.70"}}], "denser_layers": "The search stopped once further copies bound over 3.5 eV more weakly than a lone one on PET-MAD. Beyond 10 in the cell further copies bind over 3.5 eV more weakly than a lone one in rev-vdW-DF2, so those rows are forced packings. A real layer may saturate well before that.", "whether_the_methods_agree_on_further_copies": {"margin_eV": 0.05, "on_each_member's_sign": {"agree": 8, "disagree": 0}, "on_each_pair's_order": {"agree": 26, "disagree": 0, "too_close_to_tell": 2}}, "run_times": ["a search for a fragment's layers with the learned potential PET-MAD (128 atoms): 2,609 s on 16 vCPUs (Intel Xeon).", "anneals by molecular dynamics, and relaxations with a learned potential, and not DFT, 8 runs (83 to 119 atoms): 75 to 143 s each on one shared H100.", "relaxations with a learned potential, and not DFT, 8 runs (83 to 119 atoms): 1 to 2 s each on one shared H100.", "rev-vdW-DF2 relaxation of a slab in our DFT code, 31 runs (80 to 119 atoms): 63 to 517 s each on 16 vCPUs (AMD EPYC, Intel Xeon).", "rev-vdW-DF2 single point on a slab in our DFT code, with a search for lower electronic states, 10 runs (80 to 119 atoms): 36 to 1,209 s each on 16 vCPUs (AMD EPYC, Intel Xeon).", "r²SCAN+rVV10 single point on a slab in our DFT code, with a search for lower electronic states, 9 runs (80 to 119 atoms): 157 to 393 s each on 16 vCPUs (AMD EPYC, Intel Xeon).", "optB88-vdW single point on a slab in our DFT code, with a search for lower electronic states, 9 runs (80 to 119 atoms): 77 to 160 s each on 16 vCPUs (AMD EPYC, Intel Xeon).", "RPBE single point on a slab in our DFT code, with a search for lower electronic states, 9 runs (80 to 119 atoms): 51 to 153 s each on 16 vCPUs (AMD EPYC, Intel Xeon).", "rev-vdW-DF2 force constants of an adsorbate by finite differences in our DFT code, 8 runs (83 to 119 atoms): 375 to 1,571 s each on 16 vCPUs (AMD EPYC, Intel Xeon)."]}